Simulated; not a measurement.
{"material": "amorphous Ti₀.₈Al₀.₂O₁.₉ on InGaAs₂", "family": "amorphous insulators on silicon, germanium and other cubic channels", "design": {"channel": "InGaAs2", "host": "Ti", "guest": "Al", "share": 0.2, "nitrogen": 0}, "what": "one periodic stack of amorphous Ti₀.₈Al₀.₂O₁.₉ and InGaAs₂(001), with two interfaces", "formula": "Al10Ga24In24Ti40As40O107", "method": "A stack is periodic, with two abrupt interfaces on InGaAs₂(001), and has no native oxide, interlayer, hydrogen or fixed charge. Both of the channel's faces end in Ga and In. The insulator has just enough extra anions to take the electrons of the faces' cut bonds. The channel is an unstrained, ordered cell of eight atoms, and not a random alloy. The insulator was melted and quenched between the faces by the learned potential PET-MAD, with every mass set to 25 u, under restraints that keep the channel whole, its back bonds free of anions, the anions apart and the film unpolarised. Then r²SCAN relaxed it for up to about eight steps at one k-point, with the channel's inner planes held, and lined up the two sides by the potentials at their atoms. The insulator's edges are medians over 6 cells of the glass alone, which PET-MAD quenched and r²SCAN relaxed. They are from PBE0 with 1/ε∞ of exact exchange, in one snapshot of PET-MAD's zero-point and 300 K vibrations. The channel's edges are HSE06's at r²SCAN's lattice, with the valence edge raised as spin–orbit coupling raises r²SCAN's. The code is our DFT code, but for the channel's lattice and spin–orbit shift and the glass's ε∞, which are VASP's.", "check_against_measurements": {"summary": "This method failed its check, against internal photoemission from one group on 12 channels and photoemission from seven groups on silicon. Between channels, a change in the insulator's conduction edge over the channel's valence edge was 0.68 eV off (root mean square), where 0.5 was allowed and predicting no change gives 0.70. A change of insulator was 0.69 eV off for electrons, against 0.64, and 0.87 for holes, against 0.92. Without silica, both were about twice as far off as predicting no change. Against internal photoemission, the conduction edges of insulators other than silica lay 0.5 eV too low on silicon, on average, and 0.5 eV too high on germanium. Barriers for holes were 0.7 eV too high on average, and Al₂O₃'s and HfO₂'s on silicon 0.9 to 2.3 eV too high. Nine of the alloy channels weren't compared, SiGe among them. The channel's gap, which the barrier for electrons subtracts, is unchecked, as are the density, the permittivity and the bonds.", "properties": {}}, "caveats": ["The potential feels no long-range field, and it sets where the ions near the interface end up, and so the interface's dipole. Melting eight pairs again in r²SCAN moved their mean barriers by up to 0.7 eV, and the standard errors leave that out.", "A stack has a gap if r²SCAN gives it over 0.3 eV at its one k-point. The others are averaged in, and the mean is unsound if they are the majority.", "By our own rule, a cell is partly crystallised if its cations' strongest Bragg peak is over half a perfect crystal's. Glassy ones have 0.15 to 0.4 of it, and some lie between.", "The hybrid's gaps of these glasses can miss those of real films by about 2 eV either way. Silica's is 9.9 eV against a measured 8.9 (Afanas'ev and Stesmans, 2000)."], "this_stack": {"electron_barrier_ev": 1.367, "hole_barrier_ev": 2.831, "r2scan_gap_at_one_k_point_ev": 1.34}, "mean_of_all_stacks": {"electron_barrier_ev": 1.65, "hole_barrier_ev": 2.548, "percent_with_a_gap": 100.0}, "partly_crystallised": false, "strongest_bragg_peak_of_the_cations": 0.164, "mean_atom_of_the_channel_faces": {"bonds_to_insulator_anions": 2.25, "bonds_to_insulator_cations": 0.375, "bonds_along_the_face": 0.0, "share_with_under_four_bonds": 0.0}, "largest_force_left_ev_angstrom": 0.097, "quench_ps": 15.0, "structure_from_learned_potential": {"lattice_angstrom": [[11.782, 0.0, 0.0], [0.0, 11.782, 0.0], [0.0, 0.0, 31.17]], "sites_fractional": [["Ga", 0.03, 0.0246, 0.4712], ["In", 0.2533, 0.2671, 0.4698], ["Ga", 0.9881, 0.4975, 0.4637], ["In", 0.2753, 0.7672, 0.473], ["Ga", 0.4868, 0.9848, 0.4644], ["In", 0.7904, 0.2769, 0.4786], ["Ga", 0.4843, 0.4752, 0.4732], ["In", 0.7392, 0.7513, 0.4861], ["As", 0.113, 0.3763, 0.421], ["As", 0.3845, 0.1302, 0.4246], ["As", 0.1191, 0.8728, 0.4273], ["As", 0.3875, 0.6208, 0.4266], ["As", 0.6249, 0.3697, 0.4296], ["As", 0.8886, 0.1276, 0.4276], ["As", 0.6201, 0.8638, 0.4253], ["As", 0.869, 0.6355, 0.4272], ["Ga", 0.9998, 0.2472, 0.3772], ["In", 0.2495, 0.0007, 0.3782], ["Ga", 0.9973, 0.7493, 0.3797], ["In", 0.2511, 0.5038, 0.3775], ["Ga", 0.5066, 0.2497, 0.379], ["In", 0.7509, 0.9995, 0.3798], ["Ga", 0.5004, 0.7469, 0.3781], ["In", 0.7473, 0.5007, 0.3789], ["As", 0.1151, 0.125, 0.3307], ["As", 0.385, 0.375, 0.3307], ["As", 0.1151, 0.625, 0.3307], ["As", 0.385, 0.875, 0.3307], ["As", 0.6151, 0.125, 0.3307], ["As", 0.885, 0.375, 0.3307], ["As", 0.6151, 0.625, 0.3307], ["As", 0.885, 0.875, 0.3307], ["Ga", 0.0, 0.0, 0.2835], ["In", 0.25, 0.25, 0.2835], ["Ga", 0.0, 0.5, 0.2835], ["In", 0.25, 0.75, 0.2835], ["Ga", 0.5, 0.0, 0.2835], ["In", 0.75, 0.25, 0.2835], ["Ga", 0.5, 0.5, 0.2835], ["In", 0.75, 0.75, 0.2835], ["As", 0.1151, 0.375, 0.2362], ["As", 0.385, 0.125, 0.2362], ["As", 0.1151, 0.875, 0.2362], ["As", 0.385, 0.625, 0.2362], ["As", 0.6151, 0.375, 0.2362], ["As", 0.885, 0.125, 0.2362], ["As", 0.6151, 0.875, 0.2362], ["As", 0.885, 0.625, 0.2362], ["Ga", 0.0, 0.25, 0.189], ["In", 0.25, 0.0, 0.189], ["Ga", 0.0, 0.75, 0.189], ["In", 0.25, 0.5, 0.189], ["Ga", 0.5, 0.25, 0.189], ["In", 0.75, 0.0, 0.189], ["Ga", 0.5, 0.75, 0.189], ["In", 0.75, 0.5, 0.189], ["As", 0.1151, 0.125, 0.1417], ["As", 0.385, 0.375, 0.1417], ["As", 0.1151, 0.625, 0.1417], ["As", 0.385, 0.875, 0.1417], ["As", 0.6151, 0.125, 0.1417], ["As", 0.885, 0.375, 0.1417], ["As", 0.6151, 0.625, 0.1417], ["As", 0.885, 0.875, 0.1417], ["Ga", 0.9977, 0.0006, 0.0939], ["In", 0.2446, 0.2571, 0.0944], ["Ga", 0.9977, 0.5001, 0.094], ["In", 0.2529, 0.7477, 0.0917], ["Ga", 0.4991, 0.9982, 0.0967], ["In", 0.7551, 0.2493, 0.0943], ["Ga", 0.4932, 0.5056, 0.093], ["In", 0.7527, 0.7492, 0.0933], ["As", 0.1091, 0.3788, 0.046], ["As", 0.3872, 0.1267, 0.0512], ["As", 0.1082, 0.8704, 0.047], ["As", 0.3817, 0.6249, 0.0386], ["As", 0.6178, 0.3807, 0.0498], ["As", 0.8924, 0.1322, 0.0457], ["As", 0.6116, 0.8774, 0.05], ["As", 0.8897, 0.6258, 0.0452], ["Ga", 0.0018, 0.2584, 0.9932], ["In", 0.2235, 0.0284, 0.0102], ["Ga", 0.0026, 0.7459, 0.9933], ["In", 0.2253, 0.5062, 0.9933], ["Ga", 0.5283, 0.2311, 0.0081], ["In", 0.7536, 0.9993, 0.0071], ["Ga", 0.5077, 0.7632, 0.9963], ["In", 0.723, 0.5312, 0.0037], ["O", 0.7143, 0.4537, 0.6708], ["O", 0.9821, 0.7642, 0.5581], ["O", 0.9436, 0.196, 0.6419], ["O", 0.8487, 0.0256, 0.5966], ["Al", 0.7043, 0.6054, 0.7741], ["Ti", 0.9721, 0.7908, 0.6894], ["O", 0.8273, 0.5324, 0.793], ["O", 0.9681, 0.6886, 0.7344], ["Al", 0.8672, 0.4291, 0.9166], ["O", 0.7677, 0.636, 0.5384], ["O", 0.2672, 0.9689, 0.7058], ["O", 0.9418, 0.6943, 0.8316], ["O", 0.9571, 0.54, 0.8954], ["O", 0.5445, 0.658, 0.8947], ["O", 0.147, 0.1391, 0.6905], ["Ti", 0.0957, 0.6434, 0.5449], ["O", 0.6581, 0.4423, 0.7604], ["O", 0.7317, 0.9814, 0.7652], ["Ti", 0.3354, 0.2748, 0.9331], ["O", 0.1879, 0.554, 0.5742], ["O", 0.7566, 0.0014, 0.9383], ["O", 0.5533, 0.0226, 0.5174], ["Ti", 0.8163, 0.1087, 0.7716], ["Ti", 0.6825, 0.658, 0.9171], ["O", 0.5498, 0.5608, 0.5156], ["Ti", 0.0873, 0.3745, 0.7917], ["O", 0.3681, 0.4052, 0.5909], ["Ti", 0.8755, 0.6712, 0.5929], ["O", 0.9254, 0.8994, 0.8649], ["O", 0.3902, 0.2709, 0.8763], ["Ti", 0.9071, 0.906, 0.5544], ["O", 0.3364, 0.2196, 0.7928], ["O", 0.2181, 0.9389, 0.9485], ["O", 0.8181, 0.4105, 0.8609], ["O", 0.7646, 0.7927, 0.9092], ["O", 0.6282, 0.6731, 0.9763], ["O", 0.1031, 0.5352, 0.7939], ["O", 0.3928, 0.8144, 0.5848], ["O", 0.8278, 0.894, 0.5077], ["O", 0.7423, 0.6425, 0.859], ["O", 0.2584, 0.9979, 0.5465], ["O", 0.2646, 0.2305, 0.5389], ["Ti", 0.8848, 0.8955, 0.932], ["O", 0.8381, 0.3515, 0.5934], ["Ti", 0.1136, 0.2388, 0.6433], ["O", 0.1984, 0.8821, 0.6216], ["O", 0.7557, 0.1765, 0.5328], ["O", 0.3693, 0.6944, 0.8343], ["O", 0.2033, 0.764, 0.5346], ["O", 0.8724, 0.8566, 0.9892], ["O", 0.1599, 0.0401, 0.7759], ["O", 0.9904, 0.0088, 0.938], ["Ti", 0.2307, 0.15, 0.7453], ["O", 0.5381, 0.6549, 0.6157], ["O", 0.5364, 0.3108, 0.8194], ["Al", 0.5201, 0.6881, 0.8412], ["O", 0.1626, 0.3378, 0.8392], ["O", 0.3343, 0.9154, 0.8709], ["O", 0.8914, 0.1244, 0.7213], ["Al", 0.6429, 0.0923, 0.9285], ["O", 0.375, 0.384, 0.497], ["O", 0.9974, 0.9584, 0.6596], ["O", 0.6567, 0.8026, 0.6658], ["O", 0.3412, 0.89, 0.7732], ["O", 0.9196, 0.334, 0.9533], ["O", 0.9386, 0.3342, 0.7886], ["Ti", 0.1555, 0.9773, 0.6622], ["Ti", 0.1901, 0.8868, 0.7564], ["O", 0.558, 0.8963, 0.7438], ["O", 0.5265, 0.5444, 0.6898], ["Ti", 0.6884, 0.366, 0.6209], ["O", 0.2432, 0.3914, 0.9433], ["O", 0.1191, 0.1615, 0.9754], ["O", 0.465, 0.1764, 0.5862], ["Ti", 0.5084, 0.8819, 0.5483], ["Ti", 0.0234, 0.9832, 0.8306], ["O", 0.5064, 0.0578, 0.9037], ["O", 0.5384, 0.0847, 0.8096], ["O", 0.1966, 0.7219, 0.7861], ["Ti", 0.6274, 0.6015, 0.5616], ["O", 0.0251, 0.9967, 0.5323], ["Ti", 0.5946, 0.1446, 0.6658], ["Ti", 0.4302, 0.9363, 0.7104], ["Ti", 0.6492, 0.6285, 0.6643], ["O", 0.5985, 0.9596, 0.5922], ["O", 0.1192, 0.0523, 0.868], ["O", 0.4088, 0.8729, 0.4969], ["O", 0.5475, 0.2633, 0.5226], ["O", 0.5248, 0.8338, 0.8255], ["O", 0.6002, 0.7714, 0.5378], ["O", 0.6026, 0.186, 0.7217], ["Al", 0.8683, 0.5659, 0.8477], ["O", 0.9654, 0.5508, 0.5703], ["O", 0.6545, 0.2007, 0.8883], ["O", 0.9552, 0.702, 0.6434], ["Ti", 0.9659, 0.3887, 0.5643], ["Ti", 0.1587, 0.1071, 0.5468], ["O", 0.9936, 0.7646, 0.9323], ["O", 0.2196, 0.3446, 0.6581], ["O", 0.4957, 0.0284, 0.6688], ["Ti", 0.1306, 0.0569, 0.9265], ["Ti", 0.528, 0.1775, 0.8609], ["O", 0.9781, 0.2215, 0.5536], ["O", 0.3007, 0.1201, 0.9328], ["Ti", 0.2419, 0.602, 0.8253], ["O", 0.4137, 0.8028, 0.6804], ["O", 0.4629, 0.3599, 0.7435], ["Ti", 0.5055, 0.439, 0.7917], ["O", 0.7389, 0.231, 0.792], ["Ti", 0.8891, 0.0701, 0.668], ["O", 0.1073, 0.6187, 0.9684], ["Ti", 0.3724, 0.9643, 0.9224], ["Ti", 0.2455, 0.4612, 0.6172], ["Ti", 0.7096, 0.8291, 0.7304], ["O", 0.7358, 0.7604, 0.786], ["O", 0.6219, 0.4474, 0.5823], ["O", 0.7541, 0.516, 0.9375], ["O", 0.1529, 0.1172, 0.6098], ["O", 0.9282, 0.0856, 0.8101], ["Ti", 0.7973, 0.3715, 0.8031], ["O", 0.0885, 0.3664, 0.5996], ["Ti", 0.0352, 0.6923, 0.7854], ["Al", 0.6098, 0.9443, 0.8007], ["O", 0.4561, 0.3015, 0.9643], ["Al", 0.062, 0.6379, 0.914], ["O", 0.7111, 0.9274, 0.8433], ["O", 0.7025, 0.6607, 0.7201], ["O", 0.6853, 0.1998, 0.6096], ["O", 0.8022, 0.8223, 0.595], ["Al", 0.3759, 0.8449, 0.8248], ["O", 0.0498, 0.8632, 0.79], ["O", 0.7464, 0.611, 0.6184], ["O", 0.7263, 0.042, 0.6655], ["Ti", 0.8511, 0.1794, 0.5809], ["O", 0.3928, 0.1104, 0.733], ["O", 0.5665, 0.5915, 0.8022], ["O", 0.4444, 0.8646, 0.9577], ["O", 0.3052, 0.5956, 0.6425], ["Al", 0.2551, 0.8657, 0.5706], ["O", 0.1704, 0.6267, 0.8738], ["O", 0.3523, 0.4664, 0.8172], ["Ti", 0.4011, 0.7108, 0.6341], ["Ti", 0.7074, 0.9126, 0.6272], ["O", 0.158, 0.2887, 0.7524], ["O", 0.6262, 0.1322, 0.9826], ["Ti", 0.5838, 0.4103, 0.7036], ["O", 0.9154, 0.3985, 0.5027], ["O", 0.8416, 0.8693, 0.7041], ["Ti", 0.5927, 0.1483, 0.5543], ["Ti", 0.4038, 0.2953, 0.5526], ["O", 0.0911, 0.5882, 0.4923], ["O", 0.1185, 0.8394, 0.7049], ["Ti", 0.4843, 0.1957, 0.7652], ["Al", 0.3086, 0.3225, 0.8321], ["O", 0.5611, 0.3092, 0.6571], ["Ti", 0.7972, 0.8077, 0.8477], ["O", 0.1361, 0.133, 0.4857]]}, "structure_after_r2scan": {"lattice_angstrom": [[11.782, 0.0, 0.0], [0.0, 11.782, 0.0], [0.0, 0.0, 31.17]], "sites_fractional": [["Ga", 0.0297, 0.0245, 0.4704], ["In", 0.2536, 0.267, 0.4684], ["Ga", 0.9845, 0.4995, 0.4626], ["In", 0.2726, 0.7648, 0.4735], ["Ga", 0.4845, 0.9817, 0.464], ["In", 0.7901, 0.2789, 0.478], ["Ga", 0.4841, 0.4742, 0.4708], ["In", 0.7407, 0.7528, 0.4841], ["As", 0.1108, 0.3766, 0.4212], ["As", 0.385, 0.1293, 0.4243], ["As", 0.1176, 0.8706, 0.4276], ["As", 0.3867, 0.6216, 0.4263], ["As", 0.6247, 0.3668, 0.4285], ["As", 0.8882, 0.1287, 0.4275], ["As", 0.6188, 0.8639, 0.4247], ["As", 0.8674, 0.6365, 0.4257], ["Ga", 0.9993, 0.2469, 0.377], ["In", 0.2486, 0.9994, 0.3787], ["Ga", 0.9976, 0.7486, 0.3791], ["In", 0.2503, 0.5033, 0.3777], ["Ga", 0.5059, 0.2486, 0.3784], ["In", 0.7506, 0.9999, 0.3799], ["Ga", 0.4996, 0.7465, 0.3777], ["In", 0.746, 0.4992, 0.3785], ["As", 0.1151, 0.125, 0.3307], ["As", 0.385, 0.375, 0.3307], ["As", 0.1151, 0.625, 0.3307], ["As", 0.385, 0.875, 0.3307], ["As", 0.6151, 0.125, 0.3307], ["As", 0.885, 0.375, 0.3307], ["As", 0.6151, 0.625, 0.3307], ["As", 0.885, 0.875, 0.3307], ["Ga", 0.0, 0.0, 0.2835], ["In", 0.25, 0.25, 0.2835], ["Ga", 0.0, 0.5, 0.2835], ["In", 0.25, 0.75, 0.2835], ["Ga", 0.5, 0.0, 0.2835], ["In", 0.75, 0.25, 0.2835], ["Ga", 0.5, 0.5, 0.2835], ["In", 0.75, 0.75, 0.2835], ["As", 0.1151, 0.375, 0.2362], ["As", 0.385, 0.125, 0.2362], ["As", 0.1151, 0.875, 0.2362], ["As", 0.385, 0.625, 0.2362], ["As", 0.6151, 0.375, 0.2362], ["As", 0.885, 0.125, 0.2362], ["As", 0.6151, 0.875, 0.2362], ["As", 0.885, 0.625, 0.2362], ["Ga", 0.0, 0.25, 0.189], ["In", 0.25, 0.0, 0.189], ["Ga", 0.0, 0.75, 0.189], ["In", 0.25, 0.5, 0.189], ["Ga", 0.5, 0.25, 0.189], ["In", 0.75, 0.0, 0.189], ["Ga", 0.5, 0.75, 0.189], ["In", 0.75, 0.5, 0.189], ["As", 0.1151, 0.125, 0.1417], ["As", 0.385, 0.375, 0.1417], ["As", 0.1151, 0.625, 0.1417], ["As", 0.385, 0.875, 0.1417], ["As", 0.6151, 0.125, 0.1417], ["As", 0.885, 0.375, 0.1417], ["As", 0.6151, 0.625, 0.1417], ["As", 0.885, 0.875, 0.1417], ["Ga", 0.9974, 0.9997, 0.0943], ["In", 0.2478, 0.2546, 0.0945], ["Ga", 0.9993, 0.4993, 0.0942], ["In", 0.2537, 0.7463, 0.0918], ["Ga", 0.4991, 0.9985, 0.0965], ["In", 0.7548, 0.2491, 0.0946], ["Ga", 0.493, 0.5051, 0.0932], ["In", 0.7531, 0.7495, 0.0935], ["As", 0.1124, 0.3776, 0.0467], ["As", 0.3869, 0.1238, 0.0497], ["As", 0.1063, 0.8676, 0.0474], ["As", 0.3824, 0.6239, 0.0381], ["As", 0.6158, 0.3784, 0.0499], ["As", 0.8923, 0.131, 0.0462], ["As", 0.6129, 0.8786, 0.0499], ["As", 0.8913, 0.6257, 0.0455], ["Ga", 0.0051, 0.2552, 0.9959], ["In", 0.2193, 0.0264, 0.0105], ["Ga", 0.0036, 0.7451, 0.9928], ["In", 0.2261, 0.5041, 0.9929], ["Ga", 0.5281, 0.2291, 0.0074], ["In", 0.7534, 0.0006, 0.006], ["Ga", 0.5076, 0.7647, 0.9974], ["In", 0.7221, 0.5313, 0.006], ["O", 0.69, 0.4616, 0.6673], ["O", 0.986, 0.7631, 0.5569], ["O", 0.9442, 0.1932, 0.6408], ["O", 0.8488, 0.0252, 0.5954], ["Al", 0.692, 0.5922, 0.7711], ["Ti", 0.9683, 0.7795, 0.69], ["O", 0.8035, 0.5062, 0.7952], ["O", 0.97, 0.6724, 0.7338], ["Al", 0.8706, 0.4298, 0.921], ["O", 0.7748, 0.6368, 0.5362], ["O", 0.269, 0.9516, 0.7072], ["O", 0.9326, 0.6777, 0.828], ["O", 0.9535, 0.5409, 0.8966], ["O", 0.5416, 0.6548, 0.8971], ["O", 0.1498, 0.1254, 0.6882], ["Ti", 0.0989, 0.637, 0.5426], ["O", 0.6256, 0.457, 0.7483], ["O", 0.7275, 0.971, 0.7642], ["Ti", 0.3361, 0.2742, 0.9314], ["O", 0.1897, 0.5298, 0.5638], ["O", 0.7546, 0.9987, 0.9365], ["O", 0.55, 0.0184, 0.517], ["Ti", 0.8121, 0.098, 0.7697], ["Ti", 0.68, 0.6545, 0.9192], ["O", 0.5595, 0.5581, 0.5114], ["Ti", 0.0944, 0.3669, 0.7921], ["O", 0.3712, 0.401, 0.5899], ["Ti", 0.879, 0.6705, 0.5901], ["O", 0.9238, 0.8874, 0.8635], ["O", 0.396, 0.2709, 0.8745], ["Ti", 0.9102, 0.9045, 0.5533], ["O", 0.3346, 0.2073, 0.7924], ["O", 0.2161, 0.9391, 0.9485], ["O", 0.8233, 0.3999, 0.8665], ["O", 0.7632, 0.7874, 0.9092], ["O", 0.6285, 0.673, 0.9779], ["O", 0.1036, 0.5269, 0.7935], ["O", 0.3959, 0.8073, 0.5866], ["O", 0.8317, 0.8939, 0.5066], ["O", 0.7367, 0.6349, 0.8602], ["O", 0.2647, 0.9895, 0.5466], ["O", 0.2683, 0.2267, 0.5368], ["Ti", 0.883, 0.8931, 0.9316], ["O", 0.835, 0.3513, 0.5939], ["Ti", 0.1158, 0.2362, 0.6418], ["O", 0.1947, 0.8837, 0.622], ["O", 0.7538, 0.1759, 0.5315], ["O", 0.3698, 0.6852, 0.8361], ["O", 0.2079, 0.7571, 0.5368], ["O", 0.8717, 0.8563, 0.9883], ["O", 0.1571, 0.0307, 0.7747], ["O", 0.9872, 0.0083, 0.9361], ["Ti", 0.2299, 0.1417, 0.7444], ["O", 0.5442, 0.6528, 0.6087], ["O", 0.5337, 0.3033, 0.8132], ["Al", 0.5213, 0.6781, 0.8429], ["O", 0.1667, 0.3285, 0.8397], ["O", 0.3342, 0.9084, 0.8719], ["O", 0.889, 0.1172, 0.7204], ["Al", 0.6418, 0.0909, 0.927], ["O", 0.3755, 0.3844, 0.4958], ["O", 0.9917, 0.9503, 0.6597], ["O", 0.6565, 0.7998, 0.6633], ["O", 0.3403, 0.8829, 0.7758], ["O", 0.9243, 0.3342, 0.9566], ["O", 0.9486, 0.32, 0.7949], ["Ti", 0.151, 0.9639, 0.6662], ["Ti", 0.1919, 0.8774, 0.758], ["O", 0.5541, 0.8855, 0.7434], ["O", 0.5006, 0.563, 0.6788], ["Ti", 0.6829, 0.3627, 0.619], ["O", 0.243, 0.3886, 0.9423], ["O", 0.1179, 0.1561, 0.9759], ["O", 0.4653, 0.1743, 0.5848], ["Ti", 0.5064, 0.8747, 0.5479], ["Ti", 0.0206, 0.9731, 0.8299], ["O", 0.5048, 0.0573, 0.9028], ["O", 0.5366, 0.0762, 0.8079], ["O", 0.1991, 0.7116, 0.7853], ["Ti", 0.633, 0.5999, 0.5578], ["O", 0.0279, 0.9973, 0.5317], ["Ti", 0.5926, 0.1362, 0.6642], ["Ti", 0.4301, 0.9255, 0.7084], ["Ti", 0.6479, 0.63, 0.6591], ["O", 0.5985, 0.9563, 0.5905], ["O", 0.1169, 0.0428, 0.8664], ["O", 0.4097, 0.8669, 0.4964], ["O", 0.5462, 0.2579, 0.5199], ["O", 0.5249, 0.8235, 0.8258], ["O", 0.603, 0.7687, 0.5358], ["O", 0.5988, 0.1678, 0.7211], ["Al", 0.8597, 0.5554, 0.8489], ["O", 0.9698, 0.5502, 0.5696], ["O", 0.6537, 0.1955, 0.885], ["O", 0.9543, 0.6982, 0.6425], ["Ti", 0.9632, 0.3864, 0.5638], ["Ti", 0.1658, 0.0997, 0.5448], ["O", 0.9942, 0.7638, 0.932], ["O", 0.225, 0.338, 0.6555], ["O", 0.4945, 0.0187, 0.6671], ["Ti", 0.1286, 0.0554, 0.9254], ["Ti", 0.526, 0.1714, 0.8585], ["O", 0.9719, 0.226, 0.5515], ["O", 0.2964, 0.1204, 0.929], ["Ti", 0.2418, 0.5963, 0.8251], ["O", 0.4123, 0.7928, 0.679], ["O", 0.4501, 0.3501, 0.7381], ["Ti", 0.4975, 0.4323, 0.7865], ["O", 0.7396, 0.2258, 0.7902], ["Ti", 0.89, 0.0673, 0.6659], ["O", 0.1078, 0.6166, 0.9681], ["Ti", 0.3703, 0.9633, 0.9227], ["Ti", 0.2415, 0.4526, 0.6122], ["Ti", 0.7044, 0.8172, 0.7296], ["O", 0.7297, 0.7453, 0.7847], ["O", 0.6206, 0.4418, 0.5795], ["O", 0.754, 0.5145, 0.9399], ["O", 0.1524, 0.1269, 0.6046], ["O", 0.9219, 0.0726, 0.8085], ["Ti", 0.8085, 0.3513, 0.8105], ["O", 0.0841, 0.3655, 0.601], ["Ti", 0.0354, 0.6813, 0.7848], ["Al", 0.6066, 0.935, 0.8], ["O", 0.4552, 0.2985, 0.9633], ["Al", 0.0611, 0.6364, 0.9142], ["O", 0.71, 0.9179, 0.842], ["O", 0.6928, 0.6543, 0.7177], ["O", 0.6842, 0.1962, 0.6084], ["O", 0.8043, 0.8211, 0.5929], ["Al", 0.3766, 0.8355, 0.8268], ["O", 0.0511, 0.8503, 0.7913], ["O", 0.75, 0.6084, 0.6156], ["O", 0.7267, 0.0367, 0.6641], ["Ti", 0.847, 0.1794, 0.5797], ["O", 0.3861, 0.1055, 0.73], ["O", 0.5629, 0.5783, 0.8044], ["O", 0.4432, 0.8674, 0.9589], ["O", 0.2917, 0.5946, 0.6357], ["Al", 0.2589, 0.8593, 0.5728], ["O", 0.1657, 0.6237, 0.8726], ["O", 0.3471, 0.4581, 0.8135], ["Ti", 0.4074, 0.6911, 0.635], ["Ti", 0.7085, 0.9105, 0.6247], ["O", 0.1589, 0.2823, 0.7508], ["O", 0.6273, 0.1328, 0.9809], ["Ti", 0.5512, 0.4237, 0.6957], ["O", 0.9129, 0.4024, 0.5026], ["O", 0.84, 0.8545, 0.7062], ["Ti", 0.591, 0.1439, 0.5524], ["Ti", 0.4058, 0.2928, 0.5502], ["O", 0.0857, 0.5987, 0.4885], ["O", 0.113, 0.8338, 0.7063], ["Ti", 0.4826, 0.1879, 0.7623], ["Al", 0.3116, 0.314, 0.8305], ["O", 0.5562, 0.3015, 0.6566], ["Ti", 0.7936, 0.7973, 0.8476], ["O", 0.14, 0.1293, 0.4843]]}, "definitions": "The barrier for holes is the channel's valence edge less the insulator's, and that for electrons is the insulator's conduction edge less the channel's. By our own rule, the glass's valence edge passes over one filled level for every 20 anions, which in oxides usually puts it 0.2 to 0.7 eV under the highest, and with nitrogen can put it further. Its conduction edge passes over up to as many empty levels that are spread over fewer than ten atoms.", "run_times": ["r²SCAN and HSE06 on the channel's crystal in our DFT code (8 atoms): 279 s on 16 vCPUs (AMD EPYC).", "melt, quench and vibrations of the glass with PET-MAD, 6 runs (116 atoms): 2,775 to 2,867 s each on 4 vCPUs (AMD EPYC).", "r²SCAN relaxation of the glass in our DFT code, 6 runs (116 atoms): 217 to 786 s each on 16 vCPUs (AMD EPYC, Intel Xeon).", "levels of the glass in our DFT code, once with HSE06 and twice with dielectric-dependent PBE0, 6 runs (116 atoms): 371 to 501 s each on 16 vCPUs (AMD EPYC, Intel Xeon).", "melt and quench of the insulator on the channel with PET-MAD, 10 runs (245 atoms): 866 to 1,718 s each on 16 vCPUs (AMD EPYC, Intel Xeon).", "r²SCAN relaxation of the stack in our DFT code, 10 runs (245 atoms): 226 to 738 s each on 16 vCPUs (AMD EPYC, Intel Xeon)."]}